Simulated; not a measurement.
{"formula": "BaCa2SbP", "space_group": "P4mm", "property": "lattice thermal conductivity", "of": {"temperature_K": 300}, "method": {"name": "the phonons' Boltzmann equation with three-phonon, four-phonon and isotope scattering, and wave-like tunnelling between branches, on forces from r²SCAN+rVV10", "program": "The DFT code, phono3py 4.13 and FourPhonon 1.3, with our own scripts for the force constants", "known_error": "In our test of r²SCAN near 300 K on 44 crystals that are bonded in three dimensions, it lay typically 13% above single crystals' measured values and 50% above polycrystals', and one in ten was off by a factor of 2."}, "notes": ["The crystal is taken as perfectly ordered, and any mixing of its elements on one kind of site, as in a solid solution, would usually lower the conductivity, and greatly if their masses differ widely.", "The conductivity is a mean over directions, for the perfect lattice as it is at 0 K, whether or not that survives to this temperature.", "The force constants were fitted to the forces in 138 randomly displaced supercells, with Born charges found by perturbation theory with r²SCAN.", "The strongest bonds set the cubic forces' share, which says little of a loosely held atom.", "The carriers' medians are weighted by the heat that each mode carries, and that of the free path needn't be the product of the other two. These medians follow whichever modes still carry the heat, so more scattering can raise them.", "Branches are counted from the lowest at each wavevector.", "The phonons' mesh has 2,475 wavevectors, and a listed mode's share of the heat is that of all its equivalent wavevectors together. The modes nearest Γ also stand for the longer waves that the mesh misses, so their shares, and those of the lowest frequencies, depend on the mesh.", "Tunnelling between branches is in the conductivity, and is left out of the shares of the heat and of the medians.", "Wavevectors q are in the reciprocal axes of the conventional cell.", "The values leave out spin–orbit coupling.", "The remaining notes are on the crystal's structure and ground state.", "The gap in r²SCAN+rVV10 is typically 20 to 30% too narrow, by our tests."], "caution": "Some of these results are doubtful; see the notes after them.", "values": {"conductivity_W_per_m_K": 2.6, "conductivity_by_axis_W_per_m_K": {"a": 3.0, "b": 3.0, "c": 1.7}, "isotopically_pure_conductivity_W_per_m_K": 2.6, "conductivity_in_100_nm_grains_W_per_m_K": 1.8, "conductivity_by_axis_within_one_100_nm_grain_W_per_m_K": {"a": 2.3, "b": 2.3, "c": 0.83}, "frequency_below_which_heat_is_carried_in_100_nm_grains_cm-1": {"50%": 62, "90%": 260}, "percent_of_heat_by_the_lowest_three_branches_in_100_nm_grains": 51, "lattice_thermal_diffusivity_mm2_per_s": 2.5, "isochoric_heat_capacity_MJ_per_m3_K": 1.04, "heat_carriers": {"median_free_path_nm": 19, "median_speed_km_per_s": 1.9, "median_lifetime_ps": 9.9, "percent_of_heat_capacity_that_carries_half_the_heat": 2.6}, "frequency_below_which_heat_is_carried_cm-1": {"50%": 39, "90%": 210}, "percent_of_heat_by_frequency_cm-1": {"0 to 50": 59, "50 to 100": 11, "100 to 150": 7, "150 to 200": 12, "200 to 250": 3, "250 to 300": 5, "over 300": 3}, "percent_of_heat_by_branch": {"1": 23, "2": 20, "3": 21, "4": 3, "5": 2, "6": 1, "7 to 15": 30}, "modes_that_carry_the_most_heat": [{"branch": 3, "at": "q = (0, 0, 1/11)", "equivalent_wavevectors": 2, "frequency_cm-1": 15, "speed_km_per_s": 3.3, "lifetime_ps": 270, "percent_of_heat": 4.0}, {"branch": 3, "at": "q = (1/15, 0, 1/11)", "equivalent_wavevectors": 8, "frequency_cm-1": 22, "speed_km_per_s": 3.7, "lifetime_ps": 43, "percent_of_heat": 2.6}, {"branch": 1, "at": "q = (1/15, 0, 0)", "equivalent_wavevectors": 4, "frequency_cm-1": 7, "speed_km_per_s": 1.7, "lifetime_ps": 370, "percent_of_heat": 2.6}, {"branch": 3, "at": "q = (1/15, 0, 0)", "equivalent_wavevectors": 4, "frequency_cm-1": 18, "speed_km_per_s": 4.1, "lifetime_ps": 53, "percent_of_heat": 2.3}, {"branch": 1, "at": "q = (1/15, 0, 1/11)", "equivalent_wavevectors": 8, "frequency_cm-1": 11, "speed_km_per_s": 1.8, "lifetime_ps": 120, "percent_of_heat": 1.9}, {"branch": 1, "at": "q = (0, 0, 1/11)", "equivalent_wavevectors": 2, "frequency_cm-1": 7, "speed_km_per_s": 1.5, "lifetime_ps": 580, "percent_of_heat": 1.8}, {"branch": 2, "at": "q = (0, 0, 1/11)", "equivalent_wavevectors": 2, "frequency_cm-1": 7, "speed_km_per_s": 1.5, "lifetime_ps": 580, "percent_of_heat": 1.8}, {"branch": 2, "at": "q = (1/15, 1/15, 1/11)", "equivalent_wavevectors": 8, "frequency_cm-1": 18, "speed_km_per_s": 2.5, "lifetime_ps": 67, "percent_of_heat": 1.7}], "heat_capacity_weighted_anharmonic_linewidth_percent_of_frequency": 2.2, "cubic_forces_at_classical_thermal_displacements_percent_of_harmonic": 20, "four_phonon_percent_of_heat_carrying_phonons_scattering": 13, "tunnelling_percent_of_conductivity": 3}, "structure": {"cell": {"a": 5.225, "c": 6.904}, "sites": [["Ba", "1a", 0, 0, 0], ["Ca", "2c", 0.5, 0, 0.4336], ["Sb", "1b", 0.5, 0.5, 0.1533], ["P", "1a", 0, 0, 0.5569]], "relaxed_in": "r²SCAN+rVV10", "starting_structure": "a calculated one from the Alexandria database"}, "ground_state": {"method": "r²SCAN+rVV10", "program": "dft", "energy_above_hull_meV_per_atom": 89, "magnetic_order": "none"}, "notes_on_the_results": {"notes": ["The conductivity would be 17% higher without four-phonon scattering, and 3% lower in the relaxation-time approximation.", "Our own correction for the longest sound waves, which phono3py's mesh samples poorly, gives 9% of the conductivity.", "The grains' walls are taken to scatter every phonon. The conductivity in grains includes 0.08 W/(m K) of tunnelling, which was calculated again with the walls' scattering added to the modes' widths. The values by axis within one grain include tunnelling.", "Tunnelling isn't calculated again for the mean values without four-phonon scattering and with one isotope of each element, but is held at 0.08 W/(m K).", "By the fitted force constants, the lowest optical mode at Γ is 58 cm⁻¹, moving the atoms mostly perpendicular to c, with 62% of its kinetic energy on Ba, 23% on Sb and 12% on Ca; and the lowest mode of the waves that double the cell, at Z, is 24 cm⁻¹, moving the atoms mostly perpendicular to c, with 39% of its kinetic energy on Sb, 32% on Ba and 22% on Ca. Under 40 cm⁻¹ the fit can be off by tens of cm⁻¹, and can hide a weak instability. A mode can be low because its atoms are heavy, so these shares needn't show which atom is held most loosely.", "A separate calculation of its harmonic spectrum, by frozen waves, found no imaginary mode at its own wavevectors."]}, "run_times": {"this_property": ["Drawing of randomly displaced supercells: 1 s on 4 vCPUs (Intel Xeon).", "r²SCAN+rVV10 single point, 86 runs: from 4 s (25 atoms, 8 k-points) to 23 s (30 atoms, 18 k-points) on 16 vCPUs, summing to 12 min.", "r²SCAN+rVV10 single point, 56 runs: from 9 s (20 atoms, 2×2×2 k-mesh) to 41 s (20 atoms, 12 k-points) on 4 vCPUs, summing to 21 min.", "r²SCAN DFPT permittivity and Born charges with their ground state (5 atoms, 72 k-points, further k-points of its own for the field's response): 21 s on 4 vCPUs (AMD EPYC).", "phono3py and FourPhonon, phonon Boltzmann transport with three-phonon scattering and randomly sampled four-phonon processes, after a fit of force constants to given forces (5 atoms, 2,475 three-phonon q-points): 3.2 min on 16 vCPUs (AMD EPYC).", "Together these used 5.5 vCPU-hours."]}}